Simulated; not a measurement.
{"series": "H, at the dangling bond that H115 leaves in a stack of SiO₂ on Si(001) (model 3), and in stacks of the same bonding, by the stack's biaxial strain", "what_changes": "the stack's biaxial strain", "about": "These values are gathered from the members' own records, and the series may have further members that aren't given here. A pair of members is compared in the methods that have both. The methods disagree on it if two put it in opposite orders, each by more than any stated margin, and it's otherwise too close to tell if one is within that margin. Signs are counted likewise. A percentage is null where the mean size is within the margin. Agreement between methods doesn't show that they're right.", "quantities": [{"quantity": "the binding energy against the free atoms or radicals, in eV, with the Fermi level at mid-gap in the material that each member names", "methods_and_checks": [{"for": ["-1.5%: a dangling bond on O, backed by one Si, with Si"], "about": "Plane-wave PAW DFT, with waves that fade out about a cutoff of 510 eV and end at 561, the one k-point (¼, ¼, ¼) and 0.01 eV of Gaussian smearing. The meta-GGA r²SCAN and the screened hybrid HSE06 each relaxed all the atoms, at a fixed lattice. The learned potential PET-MAD proposed the forms. Each defect is in its lowest held charge, and a group such as OH is whole unless a note says otherwise. A layer's band edges are calculated apart, in the same functional on a k-mesh, and lined up by the potential at its inner atoms. They are the bulk material's, and lack a thin layer's confinement, though a monolayer's are those of the lone sheet. A crystal's have r²SCAN's shift from spin–orbit coupling, which nothing else has, and a glass's lie in the tails of its bands. Against 10 measured activation energies of H₂'s reaction with dangling bonds and of the H's loss, with zero-point terms, HSE06 was 0.35 eV off on average (16% of their size). That missed our marks, but beat predicting no change between like cases. The others' mean misses were: HISS 0.36 eV (17%), r²SCAN 0.39 eV (18%). At the Si and Ge of a channel, its barriers counted from H₂ in the gas were on average 0.33 eV too low (21%), and its energies to free an H atom 0.48 eV too high (18%). Some of the measured barriers count from H₂ dissolved in the oxide, which could move that first error by 0.1 eV (6%) either way. Those are all in Si, SiGe, SiC or SiO₂, and no other material's, passivant's or step's energy was checked. r²SCAN's anharmonic X–H stretches were on average 2.6% from 12 measured ones, some of them on free surfaces. That failed our check, as it did no better between like cases than predicting no change. Against 10 measured levels of dangling bonds at Si and SiC under SiO₂, HSE06 was 0.58 eV off on average (28% of the gap). That failed our check, as it did no better between like cases than predicting no change. On Si its +1/0 levels were on average 0.31 eV too low (28%), and its 0/−1 levels 0.13 eV too high (12%). On SiC those of a C adatom over a second-layer C, which may not be the measured centre, were 2.01 eV too high (62%). Against 46 measured levels of main-group defects in bulk crystals, placed in the middle of such stacks' channels, HSE06 gave a value for 43, and was 0.13 eV off on average (7% of the gap). That missed our marks, but beat predicting no change between like cases. Against 24 measured levels of transition metals placed likewise, HSE06 was 0.18 eV off on average (13% of the gap). That passed our check. Against 9 measured levels in insulators, which are less surely assigned, HSE06 gave a value for 7, and was 0.54 eV off on average (8% of the insulator's calculated gap), mostly too low. That missed our marks, but beat predicting no change between like cases. Against 36 measured valence offsets at insulators, HSE06 was 0.73 eV off on average (36% of their size), mostly too low. That missed our marks, but beat predicting no change between like cases. HSE06's isotropic hyperfine couplings were a median of 22% from 9 measured ones. That missed our marks, but beat predicting no change between like cases. On SiO₂ on squeezed Si(001): The disorder of so small a cell leaves a built-in field of about 0.5 V/nm in the film, in HSE06, which shifts its levels with depth."}, {"for": ["0%: a dangling bond on O, backed by one Si, with Si"], "about": "Plane-wave PAW DFT, with waves that fade out about a cutoff of 510 eV and end at 561, the one k-point (¼, ¼, ¼) and 0.01 eV of Gaussian smearing. The meta-GGA r²SCAN and the screened hybrid HSE06 each relaxed all the atoms, at a fixed lattice. The learned potential PET-MAD proposed the forms. Each defect is in its lowest held charge, and a group such as OH is whole unless a note says otherwise. A layer's band edges are calculated apart, in the same functional on a k-mesh, and lined up by the potential at its inner atoms. They are the bulk material's, and lack a thin layer's confinement, though a monolayer's are those of the lone sheet. A crystal's have r²SCAN's shift from spin–orbit coupling, which nothing else has, and a glass's lie in the tails of its bands. Against 10 measured activation energies of H₂'s reaction with dangling bonds and of the H's loss, with zero-point terms, HSE06 was 0.35 eV off on average (16% of their size). That missed our marks, but beat predicting no change between like cases. The others' mean misses were: HISS 0.36 eV (17%), r²SCAN 0.39 eV (18%). At the Si and Ge of a channel, its barriers counted from H₂ in the gas were on average 0.33 eV too low (21%), and its energies to free an H atom 0.48 eV too high (18%). Some of the measured barriers count from H₂ dissolved in the oxide, which could move that first error by 0.1 eV (6%) either way. Those are all in Si, SiGe, SiC or SiO₂, and no other material's, passivant's or step's energy was checked. r²SCAN's anharmonic X–H stretches were on average 2.6% from 12 measured ones, some of them on free surfaces. That failed our check, as it did no better between like cases than predicting no change. Against 10 measured levels of dangling bonds at Si and SiC under SiO₂, HSE06 was 0.58 eV off on average (28% of the gap). That failed our check, as it did no better between like cases than predicting no change. On Si its +1/0 levels were on average 0.31 eV too low (28%), and its 0/−1 levels 0.13 eV too high (12%). On SiC those of a C adatom over a second-layer C, which may not be the measured centre, were 2.01 eV too high (62%). Against 46 measured levels of main-group defects in bulk crystals, placed in the middle of such stacks' channels, HSE06 gave a value for 43, and was 0.13 eV off on average (7% of the gap). That missed our marks, but beat predicting no change between like cases. Against 24 measured levels of transition metals placed likewise, HSE06 was 0.18 eV off on average (13% of the gap). That passed our check. Against 9 measured levels in insulators, which are less surely assigned, HSE06 gave a value for 7, and was 0.54 eV off on average (8% of the insulator's calculated gap), mostly too low. That missed our marks, but beat predicting no change between like cases. Against 36 measured valence offsets at insulators, HSE06 was 0.73 eV off on average (36% of their size), mostly too low. That missed our marks, but beat predicting no change between like cases. HSE06's isotropic hyperfine couplings were a median of 22% from 9 measured ones. That missed our marks, but beat predicting no change between like cases. For SiO₂ on Si(001) (model 3), the HSE06 barrier for holes from Si into amorphous SiO₂, as a mean over its interfaces, is 0.69 eV (15%) under the median of 4 laboratories' measurements. For SiO₂ on Si(001) (model 3), the HSE06 barrier for electrons from the valence edge of Si into amorphous SiO₂, as a mean over its interfaces, is 0.55 eV (13%) under the median of 2 laboratories' measurements. On SiO₂ on Si(001) (model 3): The disorder of so small a cell leaves a built-in field of about 0.5 V/nm in the film, in HSE06, which shifts its levels with depth."}, {"for": ["+1.5%: a dangling bond on O, backed by one Si, with Si"], "about": "Plane-wave PAW DFT, with waves that fade out about a cutoff of 510 eV and end at 561, the one k-point (¼, ¼, ¼) and 0.01 eV of Gaussian smearing. The meta-GGA r²SCAN and the screened hybrid HSE06 each relaxed all the atoms, at a fixed lattice. The learned potential PET-MAD proposed the forms. Each defect is in its lowest held charge, and a group such as OH is whole unless a note says otherwise. A layer's band edges are calculated apart, in the same functional on a k-mesh, and lined up by the potential at its inner atoms. They are the bulk material's, and lack a thin layer's confinement, though a monolayer's are those of the lone sheet. A crystal's have r²SCAN's shift from spin–orbit coupling, which nothing else has, and a glass's lie in the tails of its bands. Against 10 measured activation energies of H₂'s reaction with dangling bonds and of the H's loss, with zero-point terms, HSE06 was 0.35 eV off on average (16% of their size). That missed our marks, but beat predicting no change between like cases. The others' mean misses were: HISS 0.36 eV (17%), r²SCAN 0.39 eV (18%). At the Si and Ge of a channel, its barriers counted from H₂ in the gas were on average 0.33 eV too low (21%), and its energies to free an H atom 0.48 eV too high (18%). Some of the measured barriers count from H₂ dissolved in the oxide, which could move that first error by 0.1 eV (6%) either way. Those are all in Si, SiGe, SiC or SiO₂, and no other material's, passivant's or step's energy was checked. r²SCAN's anharmonic X–H stretches were on average 2.6% from 12 measured ones, some of them on free surfaces. That failed our check, as it did no better between like cases than predicting no change. Against 10 measured levels of dangling bonds at Si and SiC under SiO₂, HSE06 was 0.58 eV off on average (28% of the gap). That failed our check, as it did no better between like cases than predicting no change. On Si its +1/0 levels were on average 0.31 eV too low (28%), and its 0/−1 levels 0.13 eV too high (12%). On SiC those of a C adatom over a second-layer C, which may not be the measured centre, were 2.01 eV too high (62%). Against 46 measured levels of main-group defects in bulk crystals, placed in the middle of such stacks' channels, HSE06 gave a value for 43, and was 0.13 eV off on average (7% of the gap). That missed our marks, but beat predicting no change between like cases. Against 24 measured levels of transition metals placed likewise, HSE06 was 0.18 eV off on average (13% of the gap). That passed our check. Against 9 measured levels in insulators, which are less surely assigned, HSE06 gave a value for 7, and was 0.54 eV off on average (8% of the insulator's calculated gap), mostly too low. That missed our marks, but beat predicting no change between like cases. Against 36 measured valence offsets at insulators, HSE06 was 0.73 eV off on average (36% of their size), mostly too low. That missed our marks, but beat predicting no change between like cases. HSE06's isotropic hyperfine couplings were a median of 22% from 9 measured ones. That missed our marks, but beat predicting no change between like cases. On SiO₂ on stretched Si(001): The disorder of so small a cell leaves a built-in field of about 0.5 V/nm in the film, in HSE06, which shifts its levels with depth."}], "members": [{"member": "-1.5%: a dangling bond on O, backed by one Si, with Si", "note": "At mid-gap HSE06 has the charge −1 when bare, and 0 with the passivant. Bare: In r²SCAN charge −1 lies 1.63 eV lower, by its relaxation alone, once the defect has moved to a site nearby, which isn't counted here.", "HSE06": 4.75, "HISS": 4.93, "r²SCAN": 4.6}, {"member": "0%: a dangling bond on O, backed by one Si, with Si", "note": "At mid-gap HSE06 has the charge −1 when bare, and 0 with the passivant.", "HSE06": 4.76, "HISS": 4.92, "r²SCAN": 4.61}, {"member": "+1.5%: a dangling bond on O, backed by one Si, with Si", "note": "At mid-gap HSE06 has the charge −1 when bare, and 0 with the passivant. Bare: In charge −1 the atoms ended in different forms in HSE06 and r²SCAN, so part of their difference is one of structure.", "HSE06": 4.77, "HISS": 4.93, "r²SCAN": 4.61}], "agreement": {"margin": 0.05, "all methods": {"on_each_member's_sign": {"agree": 3, "disagree": 0}, "on_each_pair's_order": {"agree": 0, "disagree": 0, "too_close_to_tell": 3}}, "HISS against HSE06": {"on_each_member's_sign": {"agree": 3, "disagree": 0}, "on_each_pair's_order": {"agree": 0, "disagree": 0, "too_close_to_tell": 3}, "mean_difference": 0.167, "mean_absolute_difference_as_percent_of_the_mean_size": 3.5, "mean_absolute_difference_in_changes_between_members_as_percent_of_their_mean_size": null}, "r²SCAN against HSE06": {"on_each_member's_sign": {"agree": 3, "disagree": 0}, "on_each_pair's_order": {"agree": 0, "disagree": 0, "too_close_to_tell": 3}, "mean_difference": -0.153, "mean_absolute_difference_as_percent_of_the_mean_size": 3.2, "mean_absolute_difference_in_changes_between_members_as_percent_of_their_mean_size": null}}}, {"quantity": "the energy that passivation takes up, in eV, with atoms exchanged with their elements and the Fermi level at mid-gap in the material that each member names", "methods_and_checks": [{"for": ["-1.5%: a dangling bond on O, backed by one Si, with Si"], "about": "Plane-wave PAW DFT, with waves that fade out about a cutoff of 510 eV and end at 561, the one k-point (¼, ¼, ¼) and 0.01 eV of Gaussian smearing. The meta-GGA r²SCAN and the screened hybrid HSE06 each relaxed all the atoms, at a fixed lattice. The learned potential PET-MAD proposed the forms. Each defect is in its lowest held charge, and a group such as OH is whole unless a note says otherwise. A layer's band edges are calculated apart, in the same functional on a k-mesh, and lined up by the potential at its inner atoms. They are the bulk material's, and lack a thin layer's confinement, though a monolayer's are those of the lone sheet. A crystal's have r²SCAN's shift from spin–orbit coupling, which nothing else has, and a glass's lie in the tails of its bands. Against 10 measured activation energies of H₂'s reaction with dangling bonds and of the H's loss, with zero-point terms, HSE06 was 0.35 eV off on average (16% of their size). That missed our marks, but beat predicting no change between like cases. The others' mean misses were: HISS 0.36 eV (17%), r²SCAN 0.39 eV (18%). At the Si and Ge of a channel, its barriers counted from H₂ in the gas were on average 0.33 eV too low (21%), and its energies to free an H atom 0.48 eV too high (18%). Some of the measured barriers count from H₂ dissolved in the oxide, which could move that first error by 0.1 eV (6%) either way. Those are all in Si, SiGe, SiC or SiO₂, and no other material's, passivant's or step's energy was checked. r²SCAN's anharmonic X–H stretches were on average 2.6% from 12 measured ones, some of them on free surfaces. That failed our check, as it did no better between like cases than predicting no change. Against 10 measured levels of dangling bonds at Si and SiC under SiO₂, HSE06 was 0.58 eV off on average (28% of the gap). That failed our check, as it did no better between like cases than predicting no change. On Si its +1/0 levels were on average 0.31 eV too low (28%), and its 0/−1 levels 0.13 eV too high (12%). On SiC those of a C adatom over a second-layer C, which may not be the measured centre, were 2.01 eV too high (62%). Against 46 measured levels of main-group defects in bulk crystals, placed in the middle of such stacks' channels, HSE06 gave a value for 43, and was 0.13 eV off on average (7% of the gap). That missed our marks, but beat predicting no change between like cases. Against 24 measured levels of transition metals placed likewise, HSE06 was 0.18 eV off on average (13% of the gap). That passed our check. Against 9 measured levels in insulators, which are less surely assigned, HSE06 gave a value for 7, and was 0.54 eV off on average (8% of the insulator's calculated gap), mostly too low. That missed our marks, but beat predicting no change between like cases. Against 36 measured valence offsets at insulators, HSE06 was 0.73 eV off on average (36% of their size), mostly too low. That missed our marks, but beat predicting no change between like cases. HSE06's isotropic hyperfine couplings were a median of 22% from 9 measured ones. That missed our marks, but beat predicting no change between like cases. On SiO₂ on squeezed Si(001): The disorder of so small a cell leaves a built-in field of about 0.5 V/nm in the film, in HSE06, which shifts its levels with depth."}, {"for": ["0%: a dangling bond on O, backed by one Si, with Si"], "about": "Plane-wave PAW DFT, with waves that fade out about a cutoff of 510 eV and end at 561, the one k-point (¼, ¼, ¼) and 0.01 eV of Gaussian smearing. The meta-GGA r²SCAN and the screened hybrid HSE06 each relaxed all the atoms, at a fixed lattice. The learned potential PET-MAD proposed the forms. Each defect is in its lowest held charge, and a group such as OH is whole unless a note says otherwise. A layer's band edges are calculated apart, in the same functional on a k-mesh, and lined up by the potential at its inner atoms. They are the bulk material's, and lack a thin layer's confinement, though a monolayer's are those of the lone sheet. A crystal's have r²SCAN's shift from spin–orbit coupling, which nothing else has, and a glass's lie in the tails of its bands. Against 10 measured activation energies of H₂'s reaction with dangling bonds and of the H's loss, with zero-point terms, HSE06 was 0.35 eV off on average (16% of their size). That missed our marks, but beat predicting no change between like cases. The others' mean misses were: HISS 0.36 eV (17%), r²SCAN 0.39 eV (18%). At the Si and Ge of a channel, its barriers counted from H₂ in the gas were on average 0.33 eV too low (21%), and its energies to free an H atom 0.48 eV too high (18%). Some of the measured barriers count from H₂ dissolved in the oxide, which could move that first error by 0.1 eV (6%) either way. Those are all in Si, SiGe, SiC or SiO₂, and no other material's, passivant's or step's energy was checked. r²SCAN's anharmonic X–H stretches were on average 2.6% from 12 measured ones, some of them on free surfaces. That failed our check, as it did no better between like cases than predicting no change. Against 10 measured levels of dangling bonds at Si and SiC under SiO₂, HSE06 was 0.58 eV off on average (28% of the gap). That failed our check, as it did no better between like cases than predicting no change. On Si its +1/0 levels were on average 0.31 eV too low (28%), and its 0/−1 levels 0.13 eV too high (12%). On SiC those of a C adatom over a second-layer C, which may not be the measured centre, were 2.01 eV too high (62%). Against 46 measured levels of main-group defects in bulk crystals, placed in the middle of such stacks' channels, HSE06 gave a value for 43, and was 0.13 eV off on average (7% of the gap). That missed our marks, but beat predicting no change between like cases. Against 24 measured levels of transition metals placed likewise, HSE06 was 0.18 eV off on average (13% of the gap). That passed our check. Against 9 measured levels in insulators, which are less surely assigned, HSE06 gave a value for 7, and was 0.54 eV off on average (8% of the insulator's calculated gap), mostly too low. That missed our marks, but beat predicting no change between like cases. Against 36 measured valence offsets at insulators, HSE06 was 0.73 eV off on average (36% of their size), mostly too low. That missed our marks, but beat predicting no change between like cases. HSE06's isotropic hyperfine couplings were a median of 22% from 9 measured ones. That missed our marks, but beat predicting no change between like cases. For SiO₂ on Si(001) (model 3), the HSE06 barrier for holes from Si into amorphous SiO₂, as a mean over its interfaces, is 0.69 eV (15%) under the median of 4 laboratories' measurements. For SiO₂ on Si(001) (model 3), the HSE06 barrier for electrons from the valence edge of Si into amorphous SiO₂, as a mean over its interfaces, is 0.55 eV (13%) under the median of 2 laboratories' measurements. On SiO₂ on Si(001) (model 3): The disorder of so small a cell leaves a built-in field of about 0.5 V/nm in the film, in HSE06, which shifts its levels with depth."}, {"for": ["+1.5%: a dangling bond on O, backed by one Si, with Si"], "about": "Plane-wave PAW DFT, with waves that fade out about a cutoff of 510 eV and end at 561, the one k-point (¼, ¼, ¼) and 0.01 eV of Gaussian smearing. The meta-GGA r²SCAN and the screened hybrid HSE06 each relaxed all the atoms, at a fixed lattice. The learned potential PET-MAD proposed the forms. Each defect is in its lowest held charge, and a group such as OH is whole unless a note says otherwise. A layer's band edges are calculated apart, in the same functional on a k-mesh, and lined up by the potential at its inner atoms. They are the bulk material's, and lack a thin layer's confinement, though a monolayer's are those of the lone sheet. A crystal's have r²SCAN's shift from spin–orbit coupling, which nothing else has, and a glass's lie in the tails of its bands. Against 10 measured activation energies of H₂'s reaction with dangling bonds and of the H's loss, with zero-point terms, HSE06 was 0.35 eV off on average (16% of their size). That missed our marks, but beat predicting no change between like cases. The others' mean misses were: HISS 0.36 eV (17%), r²SCAN 0.39 eV (18%). At the Si and Ge of a channel, its barriers counted from H₂ in the gas were on average 0.33 eV too low (21%), and its energies to free an H atom 0.48 eV too high (18%). Some of the measured barriers count from H₂ dissolved in the oxide, which could move that first error by 0.1 eV (6%) either way. Those are all in Si, SiGe, SiC or SiO₂, and no other material's, passivant's or step's energy was checked. r²SCAN's anharmonic X–H stretches were on average 2.6% from 12 measured ones, some of them on free surfaces. That failed our check, as it did no better between like cases than predicting no change. Against 10 measured levels of dangling bonds at Si and SiC under SiO₂, HSE06 was 0.58 eV off on average (28% of the gap). That failed our check, as it did no better between like cases than predicting no change. On Si its +1/0 levels were on average 0.31 eV too low (28%), and its 0/−1 levels 0.13 eV too high (12%). On SiC those of a C adatom over a second-layer C, which may not be the measured centre, were 2.01 eV too high (62%). Against 46 measured levels of main-group defects in bulk crystals, placed in the middle of such stacks' channels, HSE06 gave a value for 43, and was 0.13 eV off on average (7% of the gap). That missed our marks, but beat predicting no change between like cases. Against 24 measured levels of transition metals placed likewise, HSE06 was 0.18 eV off on average (13% of the gap). That passed our check. Against 9 measured levels in insulators, which are less surely assigned, HSE06 gave a value for 7, and was 0.54 eV off on average (8% of the insulator's calculated gap), mostly too low. That missed our marks, but beat predicting no change between like cases. Against 36 measured valence offsets at insulators, HSE06 was 0.73 eV off on average (36% of their size), mostly too low. That missed our marks, but beat predicting no change between like cases. HSE06's isotropic hyperfine couplings were a median of 22% from 9 measured ones. That missed our marks, but beat predicting no change between like cases. On SiO₂ on stretched Si(001): The disorder of so small a cell leaves a built-in field of about 0.5 V/nm in the film, in HSE06, which shifts its levels with depth."}], "members": [{"member": "-1.5%: a dangling bond on O, backed by one Si, with Si", "note": "At mid-gap HSE06 has the charge −1 when bare, and 0 with the passivant. Bare: In r²SCAN charge −1 lies 1.63 eV lower, by its relaxation alone, once the defect has moved to a site nearby, which isn't counted here.", "HSE06": -2.49, "HISS": -2.67, "r²SCAN": -2.27}, {"member": "0%: a dangling bond on O, backed by one Si, with Si", "note": "At mid-gap HSE06 has the charge −1 when bare, and 0 with the passivant.", "HSE06": -2.49, "HISS": -2.66, "r²SCAN": -2.28}, {"member": "+1.5%: a dangling bond on O, backed by one Si, with Si", "note": "At mid-gap HSE06 has the charge −1 when bare, and 0 with the passivant. Bare: In charge −1 the atoms ended in different forms in HSE06 and r²SCAN, so part of their difference is one of structure.", "HSE06": -2.5, "HISS": -2.66, "r²SCAN": -2.27}], "agreement": {"margin": 0.05, "all methods": {"on_each_member's_sign": {"agree": 3, "disagree": 0}, "on_each_pair's_order": {"agree": 0, "disagree": 0, "too_close_to_tell": 3}}, "HISS against HSE06": {"on_each_member's_sign": {"agree": 3, "disagree": 0}, "on_each_pair's_order": {"agree": 0, "disagree": 0, "too_close_to_tell": 3}, "mean_difference": -0.17, "mean_absolute_difference_as_percent_of_the_mean_size": 6.8, "mean_absolute_difference_in_changes_between_members_as_percent_of_their_mean_size": null}, "r²SCAN against HSE06": {"on_each_member's_sign": {"agree": 3, "disagree": 0}, "on_each_pair's_order": {"agree": 0, "disagree": 0, "too_close_to_tell": 3}, "mean_difference": 0.22, "mean_absolute_difference_as_percent_of_the_mean_size": 8.8, "mean_absolute_difference_in_changes_between_members_as_percent_of_their_mean_size": null}}}]}